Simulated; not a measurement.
{"molecule": "VO", "what": "The cross section and rate for the ionisation of vanadium monoxide by electrons, with its polarisability, in the gas", "formula": "OV", "about": "Each species is calculated as one molecule in vacuum, in its lowest form found. Molecules are chosen to fill series, and some have never been made.", "series": ["The ions of MO, in the gas", "The ions of V(O)Hₙ, in the gas", "The ions of V(O)Meₙ, in the gas", "The ions of VOFₙ, in the gas", "The ions of VOClₙ, in the gas", "The ions of VOBrₙ, in the gas", "The ions of VO(NH2)ₙ, in the gas", "The ions of VO(OH)ₙ, in the gas", "The ions of VO(OMe)ₙ, in the gas", "The ions of VO(OiPr)ₙ, in the gas"], "method": {"structure": "The lowest form found of the neutral, a quartet, from starts that the learned potential OrbMol-v2 proposed. It was relaxed in ωB97X-D3(BJ), in PySCF.", "cross_section": "The binary-encounter-Bethe (BEB) model of Kim and Rudd (Phys. Rev. A 50, 3954), a formula with no fitted constant, on the binding and kinetic energies of Hartree–Fock orbitals from PySCF 2.15.1. Those are in def2-TZVP. The level with the largest share (92%) of the orbital that ωB97X-D3(BJ)'s ion lacks is moved to ωB97M-V's vertical ionisation energy, as is any that lies above that, and the others keep Hartree–Fock's energies, which are often too deep. The rates depend strongly on those levels, so they're rougher than the peak. It's the total over all the ions that a collision gives, but leaves out excitation followed by autoionisation. Orbitals of like energies are listed together. Atoms beyond Ne have that basis uncontracted, and SBKJC core potentials, after Huo and Kim (Chem. Phys. Lett. 319, 576). Ionisation from those cores is left out.", "on_G₀W₀'s_levels": "The same sum, on ωB97X-D3(BJ)'s orbitals in that basis, with their binding energies from PySCF's G₀W₀ (density-fitted, by analytic continuation), and with no level moved. Each estimates a band of the photoelectron spectrum, without spin–orbit coupling, though beyond about 20 eV a real band often breaks up into satellites. Levels that DFT puts deeper than 40 eV only keep DFT's energies, and are marked so. A level's make-up is Löwdin's, in the free atoms' orbitals. Each spin has levels of its own, which only roughly stand for the ion's multiplets.", "dipole_and_polarisability": "ωB97M-V without its VV10 term, in PySCF, with all electrons in x2c-TZVPPall and diffuse functions. The polarisability is the electronic part alone, from the dipole in small static fields."}, "checks_against_measurements": ["On 1 measured peak cross section of a transition metal's compound, BEB on Hartree–Fock's levels is off by 0.30 Å² (2.0%), but that is too few to judge. BEB on G₀W₀'s levels is off by 9.7%.", "The rates, and the cross sections away from the peak, aren't checked.", "On 23 measured first photoelectron bands of transition metals' compounds (mostly closed shells), G₀W₀ is off by a mean of 0.25 eV (2.6%) and at most 0.7 eV, which passes the limit of 5% that was set beforehand. Their deeper levels aren't checked.", "On 16 measured polarisabilities (of hydrides, halides, three metallocenes and OsO4), ωB97M-V is off by a mean of 0.31 Å³ (3.6%), which passes the limit of 6% that was set beforehand, as do its trends. It had no case like this one, so this counts as unchecked."], "doubts": ["Some of these results are doubtful; see the notes after them."], "vertical_ionisation_energy_eV": {"ωB97M-V": 7.25, "PBE0-D3(BJ)": 7.5, "r²SCAN-D4": 7.61, "B2GP-PLYP-D3(BJ)": 7.26, "CCSD(T)": 7.27}, "Hartree–Fock_orbitals_[binding_eV,kinetic_eV,electrons]": [[7.2, 12.8, 1, "moved to the ionisation energy"], [12.5, 124.0, 2], [12.6, 57.2, 2], [12.6, 99.0, 1], [14.1, 61.8, 2], [15.5, 75.9, 1], [31.0, 83.4, 1], [33.9, 88.5, 1], [50.9, 74.0, 2], [54.3, 71.3, 1], [58.5, 73.7, 3], [85.0, 40.5, 1], [90.4, 40.7, 1], [558.8, 794.6, 2]], "BEB_cross_section_Å²": {"8 eV": 0.178, "10 eV": 0.645, "12 eV": 1.02, "15 eV": 1.71, "20 eV": 2.84, "30 eV": 4.13, "50 eV": 5.05, "70 eV": 5.26, "100 eV": 5.16, "200 eV": 4.3, "500 eV": 2.68, "1000 eV": 1.67}, "its_peak": {"eV": 75, "Å²": 5.26}, "BEB_rate_coefficient_for_Maxwellian_electrons_m³_per_s": {"kT = 2 eV": {"value": 6.4e-16, "with_the_methods'_highest_and_lowest_ionisation_energies": [5e-16, 6.4e-16]}, "kT = 3 eV": {"value": 3e-15, "with_the_methods'_highest_and_lowest_ionisation_energies": [2.6e-15, 3e-15]}, "kT = 5 eV": {"value": 1.3e-14, "with_the_methods'_highest_and_lowest_ionisation_energies": [1.1e-14, 1.3e-14]}, "kT = 10 eV": {"value": 4.8e-14, "with_the_methods'_highest_and_lowest_ionisation_energies": [4.5e-14, 4.8e-14]}}, "on_G₀W₀'s_levels": {"G₀W₀_levels_[binding_eV,kinetic_eV,electrons,make-up]": [[7.4, 22.9, 1, "79% V 4s"], [8.6, 120.3, 2, "99% V 3d"], [11.9, 64.8, 4, "77% O 2p, 22% V 3d"], [12.1, 82.9, 2, "70% O 2p, 22% V 3d"], [26.5, 86.8, 1, "84% O 2s"], [27.4, 87.8, 1, "85% O 2s"], [45.7, 73.5, 2, "100% V 3p", "DFT's"], [48.8, 73.1, 3, "98% V 3p", "DFT's"], [49.7, 72.2, 1, "95% V 3p", "DFT's"], [74.1, 40.3, 1, "98% V 3s", "DFT's"], [76.6, 40.5, 1, "98% V 3s", "DFT's"], [522.2, 793.8, 2, "100% O 1s", "DFT's"]], "BEB_cross_section_Å²": {"8 eV": 0.0967, "10 eV": 0.535, "12 eV": 0.981, "15 eV": 1.97, "20 eV": 3.26, "30 eV": 4.76, "50 eV": 5.92, "70 eV": 6.24, "100 eV": 6.18, "200 eV": 5.18, "500 eV": 3.23, "1000 eV": 2.01}, "its_peak": {"eV": 80, "Å²": 6.26}, "BEB_rate_coefficient_for_Maxwellian_electrons_m³_per_s": {"kT = 2 eV": 5.8e-16, "kT = 3 eV": 3.1e-15, "kT = 5 eV": 1.4e-14, "kT = 10 eV": 5.4e-14}, "agreement": "Its first level, at 7.41 eV, is 2% above ωB97M-V's vertical ionisation energy. Its peak is 19% above that on Hartree–Fock's levels, and its rate at kT = 3 eV is 1% above theirs."}, "in_ωB97M-V": {"dipole_moment_D": 3.73, "mean_polarisability_Å³": 13.0}, "atoms_in_ωB97X-D3(BJ)_Å": "V 0.000 0.000 0.000; O -1.561 0.055 -0.112", "notes_on_the_results": {"doubts": ["In the reference determinant of B2GP-PLYP-D3(BJ), VO⁺ at the neutral's structure is a mixture of spins (⟨S²⟩ is 2.20, against 2.00 for a pure triplet), which makes B2GP-PLYP-D3(BJ) less sure."]}, "run_times": ["ωB97X-D3(BJ) relaxations of a neutral species, with its vibrations, and its single points in four functionals and with spin–orbit coupling, and its ions at that structure, its Hartree–Fock orbitals and its dipole in small fields, in PySCF (2 atoms): 175 s on 4 vCPUs (AMD EPYC).", "ωB97X-D3(BJ) single points of a neutral and its cation, with the neutral's Hartree–Fock orbitals and G0W0 levels, in PySCF (2 atoms): 24 s on 4 vCPUs (AMD EPYC)."]}